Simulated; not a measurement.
{"series": "Loss of an alkene from X in GaMe2X, in the gas", "what_changes": "the ligand X", "about": "These values are gathered from the members' own records, and the series may have further members that aren't given here. A pair of members is compared in the methods that have both. The methods disagree on it if two put it in opposite orders, each by more than any stated margin, and it's otherwise too close to tell if one is within that margin. Signs are counted likewise. A percentage is null where the mean size is within the margin. Agreement between methods doesn't show that they're right.", "quantities": [{"quantity": "the reaction's enthalpy at 298 K, in kJ/mol", "methods_and_checks": ["Single points, in Gaussian bases, on PBE0-D3(BJ) structures, with shared vibrational and spin–orbit terms. CCSD(T) is in a triple-zeta basis, with MP2's correction to quadruple zeta. A member may never have been made. The check that follows covers only the members that are marked as within it. On 16 measured enthalpies of reductive elimination (of H2, CH4, SiH4 or a halogen, mostly from groups 13 and 14), ωB97M-V is off by a mean of 11 kJ/mol (3.7%), and passes the marks that were set beforehand."], "members": [{"member": "GaMe2(NHEt) (X = NHEt, ethylamido)", "ωB97M-V": 64.6, "PBE0-D3(BJ)": 79.6, "r²SCAN-D4": 70.8, "ωB97M(2)": 67.4, "CCSD(T)": 62.7}, {"member": "GaMe2(NHiPr) (X = NHiPr, isopropylamido)", "ωB97M-V": 65.0, "PBE0-D3(BJ)": 75.8, "r²SCAN-D4": 68.3, "ωB97M(2)": 68.7, "CCSD(T)": 65.4}, {"member": "GaMe2(NHtBu) (X = NHtBu, tert-butylamido)", "ωB97M-V": 59.3, "PBE0-D3(BJ)": 65.0, "r²SCAN-D4": 59.3, "ωB97M(2)": 63.3, "CCSD(T)": 61.3}, {"member": "GaMe2(NEtMe) (X = NEtMe, ethylmethylamido)", "ωB97M-V": 77.5, "PBE0-D3(BJ)": 91.0, "r²SCAN-D4": 83.0, "ωB97M(2)": 80.4, "CCSD(T)": 75.7}, {"member": "GaMe2(NEt2) (X = NEt2, diethylamido)", "ωB97M-V": 73.4, "PBE0-D3(BJ)": 86.4, "r²SCAN-D4": 77.9, "ωB97M(2)": 76.2, "CCSD(T)": 71.7}, {"member": "GaMe2(NiPr2) (X = NiPr2, diisopropylamido)", "ωB97M-V": 61.9, "PBE0-D3(BJ)": 69.1, "r²SCAN-D4": 61.0, "ωB97M(2)": 64.2, "CCSD(T)": 61.6}, {"member": "GaMe2(OEt) (X = OEt, ethoxo)", "ωB97M-V": 53.5, "PBE0-D3(BJ)": 66.0, "r²SCAN-D4": 60.4, "ωB97M(2)": 54.8, "CCSD(T)": 49.2}, {"member": "GaMe2(OiPr) (X = OiPr, isopropoxo)", "ωB97M-V": 58.8, "PBE0-D3(BJ)": 66.8, "r²SCAN-D4": 63.1, "ωB97M(2)": 61.0, "CCSD(T)": 56.7}, {"member": "GaMe2(OtBu) (X = OtBu, tert-butoxo)", "ωB97M-V": 57.6, "PBE0-D3(BJ)": 60.9, "r²SCAN-D4": 58.8, "ωB97M(2)": 59.6, "CCSD(T)": 56.6}, {"member": "GaMe2(StBu) (X = StBu, tert-butanethiolato)", "ωB97M-V": 65.2, "PBE0-D3(BJ)": 73.0, "r²SCAN-D4": 65.6, "ωB97M(2)": 69.5, "CCSD(T)": 67.7}], "agreement": {"margin": 4.0, "all methods": {"on_each_member's_sign": {"agree": 10, "disagree": 0}, "on_each_pair's_order": {"agree": 25, "disagree": 2, "too_close_to_tell": 18}}, "PBE0-D3(BJ) against ωB97M-V": {"on_each_member's_sign": {"agree": 10, "disagree": 0}, "on_each_pair's_order": {"agree": 30, "disagree": 1, "too_close_to_tell": 14}, "mean_difference": 9.68, "mean_absolute_difference_as_percent_of_the_mean_size": 15.2, "mean_absolute_difference_in_changes_between_members_as_percent_of_their_mean_size": 54.4}, "r²SCAN-D4 against ωB97M-V": {"on_each_member's_sign": {"agree": 10, "disagree": 0}, "on_each_pair's_order": {"agree": 28, "disagree": 0, "too_close_to_tell": 17}, "mean_difference": 3.14, "mean_absolute_difference_as_percent_of_the_mean_size": 5.2, "mean_absolute_difference_in_changes_between_members_as_percent_of_their_mean_size": 39.6}, "ωB97M(2) against ωB97M-V": {"on_each_member's_sign": {"agree": 10, "disagree": 0}, "on_each_pair's_order": {"agree": 34, "disagree": 0, "too_close_to_tell": 11}, "mean_difference": 2.83, "mean_absolute_difference_as_percent_of_the_mean_size": 4.4, "mean_absolute_difference_in_changes_between_members_as_percent_of_their_mean_size": 13.3}, "CCSD(T) against ωB97M-V": {"on_each_member's_sign": {"agree": 10, "disagree": 0}, "on_each_pair's_order": {"agree": 31, "disagree": 0, "too_close_to_tell": 14}, "mean_difference": -0.82, "mean_absolute_difference_as_percent_of_the_mean_size": 2.8, "mean_absolute_difference_in_changes_between_members_as_percent_of_their_mean_size": 28.2}}}, {"quantity": "the saddle point's enthalpy over the separate reactants at 298 K, in kJ/mol", "methods_and_checks": ["Single points, in Gaussian bases, on PBE0-D3(BJ) structures, with shared vibrational and spin–orbit terms. CCSD(T) is in a triple-zeta basis, with MP2's correction to quadruple zeta. A member may never have been made. The check that follows covers only the members that are marked as within it. A check on 9 measured activation energies (of β-hydride elimination from alkyls of B, Al and Ga, and of the decay of SiH4, Si2H6 and GeH4) missed its marks, as only 5 gave a saddle in PBE0. With ωB97M-V added for such saddles, 9 of the same cases give one, and ωB97M-V is off by a mean of 10 kJ/mol (6.3%), and most on Si2H6, whose saddle lies under its products. Its changes between like molecules are 83% off, and too few are clear for a verdict."], "members": [{"member": "GaMe2(NHEt) (X = NHEt, ethylamido)", "ωB97M-V": 288.3, "PBE0-D3(BJ)": 278.9, "r²SCAN-D4": 276.0, "ωB97M(2)": 292.7, "CCSD(T)": 291.1}, {"member": "GaMe2(NHiPr) (X = NHiPr, isopropylamido)", "ωB97M-V": 294.4, "PBE0-D3(BJ)": 285.0, "r²SCAN-D4": 281.2, "ωB97M(2)": 299.8, "CCSD(T)": 298.6}, {"member": "GaMe2(NHtBu) (X = NHtBu, tert-butylamido)", "ωB97M-V": 291.4, "PBE0-D3(BJ)": 281.2, "r²SCAN-D4": 278.3, "ωB97M(2)": 297.1, "CCSD(T)": 296.4}, {"member": "GaMe2(NEtMe) (X = NEtMe, ethylmethylamido)", "ωB97M-V": 283.2, "PBE0-D3(BJ)": 276.2, "r²SCAN-D4": 272.6, "ωB97M(2)": 286.9, "CCSD(T)": 285.1}, {"member": "GaMe2(NEt2) (X = NEt2, diethylamido)", "ωB97M-V": 280.8, "PBE0-D3(BJ)": 272.4, "r²SCAN-D4": 268.3, "ωB97M(2)": 284.6, "CCSD(T)": 283.1}, {"member": "GaMe2(NiPr2) (X = NiPr2, diisopropylamido)", "ωB97M-V": 272.7, "PBE0-D3(BJ)": 264.7, "r²SCAN-D4": 260.1, "ωB97M(2)": 277.0, "CCSD(T)": 276.7}, {"member": "GaMe2(OEt) (X = OEt, ethoxo)", "ωB97M-V": 260.6, "PBE0-D3(BJ)": 255.6, "r²SCAN-D4": 246.5, "ωB97M(2)": 262.9, "CCSD(T)": 264.5}, {"member": "GaMe2(OiPr) (X = OiPr, isopropoxo)", "ωB97M-V": 259.0, "PBE0-D3(BJ)": 252.6, "r²SCAN-D4": 240.0, "ωB97M(2)": 260.2, "CCSD(T)": 262.6}, {"member": "GaMe2(OtBu) (X = OtBu, tert-butoxo)", "ωB97M-V": 251.9, "PBE0-D3(BJ)": 243.2, "r²SCAN-D4": 228.0, "ωB97M(2)": 251.4, "CCSD(T)": 255.3}, {"member": "GaMe2(StBu) (X = StBu, tert-butanethiolato)", "ωB97M-V": 246.0, "PBE0-D3(BJ)": 225.5, "r²SCAN-D4": 203.7, "ωB97M(2)": 250.3, "CCSD(T)": 247.4}], "agreement": {"margin": 4.0, "all methods": {"on_each_member's_sign": {"agree": 10, "disagree": 0}, "on_each_pair's_order": {"agree": 39, "disagree": 0, "too_close_to_tell": 6}}, "PBE0-D3(BJ) against ωB97M-V": {"on_each_member's_sign": {"agree": 10, "disagree": 0}, "on_each_pair's_order": {"agree": 40, "disagree": 0, "too_close_to_tell": 5}, "mean_difference": -9.3, "mean_absolute_difference_as_percent_of_the_mean_size": 3.4, "mean_absolute_difference_in_changes_between_members_as_percent_of_their_mean_size": 19.5}, "r²SCAN-D4 against ωB97M-V": {"on_each_member's_sign": {"agree": 10, "disagree": 0}, "on_each_pair's_order": {"agree": 40, "disagree": 0, "too_close_to_tell": 5}, "mean_difference": -17.4, "mean_absolute_difference_as_percent_of_the_mean_size": 6.4, "mean_absolute_difference_in_changes_between_members_as_percent_of_their_mean_size": 43.2}, "ωB97M(2) against ωB97M-V": {"on_each_member's_sign": {"agree": 10, "disagree": 0}, "on_each_pair's_order": {"agree": 40, "disagree": 0, "too_close_to_tell": 5}, "mean_difference": 3.46, "mean_absolute_difference_as_percent_of_the_mean_size": 1.3, "mean_absolute_difference_in_changes_between_members_as_percent_of_their_mean_size": 10.5}, "CCSD(T) against ωB97M-V": {"on_each_member's_sign": {"agree": 10, "disagree": 0}, "on_each_pair's_order": {"agree": 41, "disagree": 0, "too_close_to_tell": 4}, "mean_difference": 3.25, "mean_absolute_difference_as_percent_of_the_mean_size": 1.2, "mean_absolute_difference_in_changes_between_members_as_percent_of_their_mean_size": 6.5}}}]}